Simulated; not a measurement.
{"formula": "Gd", "space_group": "P6_3/mmc", "property": "the elastic constants, and the bulk, shear and Young's moduli", "method": {"name": "small strains, starting from the crystal as relaxed in r²SCAN+rVV10", "program": "our DFT code", "run_in": "r²SCAN+rVV10", "as_run": ["Our DFT code strained the relaxed crystal, in r²SCAN+rVV10."], "in_general": "The cell is strained slightly along each independent direction, its atoms are relaxed, and the elastic constants are read from the stresses, in the ground state's own method and magnetic order. The moduli are Hill's means for a dense polycrystal at 0 K. They say how a perfect crystal gives at first, and nothing of when it yields or breaks. Our DFT code, VASP or ABINIT gives the forces and stresses, and our own scripts fit the constants to them. Outside our DFT code they also relax the atoms, and they correct VASP's stress for its cutoff."}, "notes": ["Our DFT code strained the relaxed crystal, in r²SCAN+rVV10."], "values": {"bulk_modulus_in_GPa": 39, "shear_modulus_in_GPa": 26, "Young's_modulus_in_GPa": 64}, "structure": {"cell": {"a": 3.616, "c": 5.864}, "sites": [["Gd", "2c", "1/3", "2/3", 0.25]], "relaxed_in": "r²SCAN+rVV10", "starting_structure": "a measured one from the Crystallography Open Database"}, "notes_on_the_results": {"notes": ["Elastic constants in GPa (atoms relaxed under strains of about 2%, x along a and y in the plane of a and b): C₁₁ = 77.8, C₁₂ = 27.0, C₁₃ = 15.0, C₃₃ = 80.0, C₄₄ = 23.4.", "A polycrystal, by Hill's mean: bulk modulus 38.8 GPa, shear modulus 26.1 GPa, Young's modulus 63.9 GPa, Poisson's ratio 0.23."]}, "run_times": {"this_calculation": ["Our DFT code, r²SCAN+rVV10 relaxation in a fixed cell for the elastic constants, 5 runs (2 atoms, 7,406 k-points, spin-polarised): from 22 s (1 step) to 8.3 min (3 steps) on 16 vCPUs, summing to 13 min."]}}